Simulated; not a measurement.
{"formula": "SrSnS2", "space_group": "Pmn2_1", "property": "Mössbauer parameters", "of": {"nucleus": "119Sn"}, "method": {"name": "r²SCAN+rVV10", "program": "dft", "known_error": "In our tests its isomer shifts missed 27 measured ones by 0.12 mm/s on average, and its splittings were typically a quarter off, and too large for tin(II)."}, "notes": ["The parameters are for atoms at rest. Velocities are for the γ ray of 23.87 keV. The splitting has the sign of eQVzz, for the excited level's tabulated quadrupole moment Q of −132 mb (Stone, IAEA, INDC(NDS)-0833, 2021).", "The isomer shift is against CaSnO₃ or SnO₂, from the density at the nucleus by a straight line that is fitted to the measured shifts of 27 sites. How well it ranks similar crystals hasn't been tested.", "Spin–orbit coupling is left out, which can move the gradients at and beside Sn. In our tests it moved some heavy elements' by next to nothing, and Bi's in Bi₂Se₃ by over half."], "caution": "The crystal's structure or ground state is in some doubt; see the notes after the results.", "structure": {"cell": {"a": 4.156, "b": 11.853, "c": 4.254}, "sites": [["Sr", "2a", 0, 0.13, 0], ["Sn", "2a", 0, 0.6248, -0.0133], ["S", "2a", 0, 0.3798, 0.9012], ["S", "2a", 0, 0.8746, 0.0031]], "relaxed_in": "r²SCAN+rVV10", "starting_structure": "a calculated one from the Open Quantum Materials Database"}, "values": {"sites": {"Sn": {"isomer_shift_mm_per_s": 3.77, "quadrupole_splitting_mm_per_s": -0.58, "Vzz_1e21_V_per_m2": 6.78, "asymmetry": 0.43, "Vzz_axis": "towards a neighbouring S"}}}, "ground_state": {"method": "r²SCAN+rVV10", "program": "dft", "energy_above_hull_meV_per_atom": 65, "magnetic_order": "none"}, "notes_on_the_results": {"notes": ["By Löwdin's projections, Sn's valence shell holds 1.86 s and 1.64 p electrons, of which the p orbital along the axis of Vzz holds 0.51 electrons, and the two across it 0.56 each on average. These counts move charge from anions to cations, so they compare only between sites with like neighbours, and to about 0.03 electron. In our tests an imbalance of under 0.2 electron followed the gradient poorly. In a few test crystals an s electron was worth about +3.6 mm/s of shift, and a p electron −0.4.", "The remaining notes are on the crystal's structure and ground state.", "The crystal lies 65 meV per atom above another structure of this formula, one built by analogy with a form of BaSnS₂, in space group P2_1/c.", "At its size, the gap in r²SCAN+rVV10 is typically 20 to 40% too narrow, by our tests, and can be under half the real one."]}, "run_times": {"this_property": ["r²SCAN+rVV10 single point with electric field gradients (8 atoms, 196 k-points): 18 s on 4 vCPUs (AMD EPYC).", "r²SCAN+rVV10 single point (8 atoms, 196 k-points): 18 s on 4 vCPUs (AMD EPYC).", "Together these used 2.4 vCPU-minutes."]}}